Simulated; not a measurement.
{"formula": "SrAu3Al2", "space_group": "Pnma", "property": "vacancy", "of": {"defect": "Sr vacancy", "charge": 0}, "method": {"name": "r²SCAN supercell, relaxed in a fixed cell", "program": "dft", "known_error": "In 25 pure metals the vacancy's energy was 0.3 eV from the measured one on average and up to 1.1 eV off; no alloy or metallic compound was checked, and of magnetic compounds only two oxides, whose O vacancies were 0.3 and 0.9 eV too high."}, "notes": ["It is in a supercell of 96 atoms that repeats every 13.0 Å.", "Its cell was run without spin, so no moment was looked for.", "In the compound the chemical potential of Sr is at most its element's, and wherever it is lower, the vacancy costs less by as much.", "The values leave out spin–orbit coupling."], "structure": {"cell": {"a": 13.21, "b": 5.512, "c": 6.904}, "sites": [["Sr", "4c", 0.0896, 0.25, 0.1538], ["Au", "4c", 0.2838, 0.25, 0.846], ["Au", "4c", 0.3069, 0.25, 0.4417], ["Au", "4c", 0.493, 0.25, 0.9068], ["Al", "8d", 0.1515, 0.4999, 0.6412]], "relaxed_in": "r²SCAN", "starting_structure": "a calculated one from the Materials Project"}, "values": {"formation_energy_with_its_atom_put_in_its_element_eV": 3.25, "the_same_with_no_atom_moved_eV": 3.47, "element_as": "fcc Sr (space group Fm-3m, ferromagnetic in r²SCAN, unlike the real metal; the moments lower that metal by about 8 meV per Sr atom)", "change_of_net_moment_muB": null}, "ground_state": {"method": "r²SCAN", "program": "dft", "energy_above_hull_meV_per_atom": 0, "magnetic_order": "none"}, "notes_on_the_results": {"notes": ["Relaxing moves the nearest atoms: 10 Au by between 0.14 Å inwards and 0.20 Å outwards; 8 Al by 0.01 Å inwards on average.", "A learned potential (PET-OMat) gave DFT its first guess, and found no other low minimum by pushing the atoms around this vacancy."]}, "run_times": {"this_property": ["The learned potential PET-OMat, relaxations of a supercell with a vacancy (95 atoms, 1 defect position): 45 s on 16 vCPUs (AMD EPYC).", "r²SCAN relaxation in a fixed cell, 2 runs (8 k-points, 4 steps): 84 s (96 atoms) and 2.3 min (95 atoms) on 16 vCPUs (Intel Xeon).", "r²SCAN single point, 4 runs: from 78 s (24 atoms, 288 k-points) to 8.7 min (96 atoms, 72 k-points) on 16 vCPUs (Intel Xeon), summing to 20 min.", "r²SCAN single point (24 atoms, 32 k-points): 30 s on 4 vCPUs (Intel Xeon).", "Together these used 6.5 vCPU-hours.", "Its runs, timed or not, include those on the perfect crystal, but not any shared ones behind its element's energy."]}}